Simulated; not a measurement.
{"film": "amorphous In–Ga–Zn oxide (In:Ga:Zn = 4:2:3)", "defect": "an oxygen vacancy", "method": "Plane-wave PAW DFT in VASP 6.6.1, with the potentials In_d, Ga_d_GW, Zn, O and H, at 450 eV, in a periodic amorphous cell of about 72 metal atoms, made self-consistent at the one k-point (¼, ¼, ¼). Each run begins with a rough one in PBEsol, which in a charged cell gives a BRMIX warning, as it starts from neutral atoms. Every run is a single point at a structure that r²SCAN relaxed in our DFT code, in a cell that a learned potential had quenched. A defect's structure is a minimum from a search about one site. It needn't be the lowest there, nor its charge the stable one. The cell has one defect for about 100 O, and a uniform background cancels any charge. Its O are matched to the perfect film's by the least movement, which also names any vacant site, and a distance from the defect is from the nearest of that site and its H. The O K edge is the absorption of X-rays by one O's 1s electron, in the dipole approximation, as the mean of three polarisations. The cell is made self-consistent, without spin, with a whole 1s electron or half of one taken from that O and from the cell, in the meta-GGA r²SCAN or LAK. With that density held, the empty levels are found at four special k-points. A line's energy is its level, plus the cost in total energy of the whole hole in the same functional, plus one constant for each method, which puts crystalline ZnO's highest peak at 537.6 eV, the median of seven published spectra, which span 1.1 eV. Lines are Gaussians, 1 eV wide at half height, and there are no vibrations or excitations of a second electron. Everything is for 528 to 548 eV. The edge is where the cross-section first reaches 0.25 Mb, the mean energy is weighted by it, and a peak is a maximum that stands out by 3% of the highest. An initial-state shift is the depth of r²SCAN's 1s level with no hole, less the mean in the perfect cell. For that, the levels of the half of the atoms that lie furthest from the defect are aligned with the perfect cell's. The O is the hydroxyl's, or at a vacancy the one within 4 Å whose level the vacancy changes most, up or down. It's compared with the O at the same site of the perfect film. A film's spectrum would be the mean over all its O. In, Ga and Zn count as bonded to O within 2.65, 2.35 and 2.5 Å, and to H within 2.45, 2.2 and 2.25, and H to O within 1.3.", "film's_making": "The film is modelled by 6 cubic, periodic and stoichiometric cells of 168 atoms, with no surface and no hydrogen of their own. A learned potential cooled each from a melt, at 10 K/ps from 1,900 to 700 K, at no pressure. 2 more of this film's cells were dropped for beginning to crystallise. r²SCAN relaxed the cells to zero pressure, though a cube keeps a shear stress of about 1 GPa, and aged them: it put a vacancy (neutral, and +2) or a proton at each O, or a hydride beside each metal atom, relaxed, undid that and relaxed again, and kept any form that was over 0.04 eV lower with no O–O or metal–metal bond. A wider search can still find lower ones. A sputtered or ALD film isn't made so, and its structure may differ.", "known_errors": "At three sites in r²SCAN with a whole hole, a 3×3×3 mesh in place of the four k-points changed the cross-section by 1% on average, and moved the edge and peaks by at most 0.1 eV, though a faint peak can come or go. No larger cell was tried, and no second code has repeated a spectrum.", "lab_check": "Six measured peaks of crystalline β-Ga₂O₃, In₂O₃ and Mg(OH)₂ were compared with our nearest ones. On the scale that we had fixed beforehand, from the highest peaks of ZnO and MgO, r²SCAN's with a whole hole were 1.0 eV off on average, or 30% of the peaks' spacing, which misses our bar of 15%. That matched different peaks of MgO, so after seeing the spectra we set the scale here on ZnO alone. On it the miss is 0.5 eV (15%) with a whole hole in either functional, which is no fresh test. Half a hole does as well on the oxides, but gives no separate first peak in the hydroxide. The heights weren't checked, and we found no measured spectrum of a film like these or of a defect.", "series": "O K edges: oxygen vacancies in amorphous In–Ga–Zn oxide (In:Ga:Zn = 4:2:3)", "cell": {"name": "cell 5, site 151", "atoms_with_no_defect": "In32 Ga16 Zn24 O96", "side_Å": 12.91, "film's_density_g/cm³": 6.04}, "charge": "0", "metals_about_the_vacant_site_in_the_perfect_film": "In2Zn", "atoms_within_4_Å_of_the_defect_or_described_below,_by_their_numbers_in_this_cell,_xyz_in_Å": "the vacant site: 0.00 0.00 0.00; In 30: -1.61 -0.46 -0.52; Zn 48: 0.83 1.82 0.24; In 24: 0.94 -0.34 -1.82; O 160: 2.32 0.92 -0.66; O 109: -0.47 2.77 -0.66; O 135: -2.57 0.10 1.38; O 158: -0.68 -1.57 -2.38; O 83: 2.25 -2.20 -0.02; O 144: 0.24 1.28 -2.91; O 106: 1.45 2.14 2.00; O 153: -1.14 -2.66 1.56; O 104: -2.57 0.98 -1.95; O 90: -0.72 0.54 3.33; In 31: 3.37 -0.50 0.58; Ga 43: -1.23 2.35 -2.30; In 20: -2.00 1.95 2.29; Zn 57: 1.27 0.74 3.42; In 8: -1.96 -1.28 3.02; O 85: -3.25 -2.00 -0.45; O 77: 2.91 -0.37 2.68", "about_this_form": ["In r²SCAN this form's highest filled level lies 0.3 to 0.7 eV under the conduction edge. "], "O": "atom 160", "is": "the most changed O within 4 Å", "neighbours_(and_how_many_O_each_metal_has)": "Zn at 1.96 Å (3 O), Zn at 2.00 Å (4 O), In at 2.16 Å (5 O), In at 2.20 Å (4 O)", "from_the_defect_Å": 2.58, "in_the_perfect_film": "Zn at 1.94 Å (4 O), Zn at 2.06 Å (4 O), In at 2.15 Å (5 O), In at 2.21 Å (5 O)", "moved_from_there_Å": 0.16, "initial-state_shift_in_r²SCAN_eV": 0.59, "of_which_the_change_from_the_perfect_film_eV": 0.51, "absorption_in_the_perfect_film": {"cross-section_in_Mb_at_every_0.5_eV_from_528_eV": {"r²SCAN, whole hole": "0.00 0.00 0.00 0.00 0.00 0.02 0.08 0.25 0.45 0.55 0.63 0.78 0.78 0.74 0.85 0.90 0.84 0.81 0.83 0.87 0.83 0.76 0.71 0.57 0.46 0.39 0.38 0.41 0.43 0.40 0.35 0.30 0.25 0.28 0.37 0.43 0.46 0.47 0.43 0.38 0.38", "r²SCAN, half a hole": "0.00 0.00 0.00 0.00 0.02 0.06 0.16 0.31 0.42 0.49 0.65 0.76 0.72 0.81 0.98 1.00 0.95 0.91 0.92 0.97 0.98 1.02 0.95 0.79 0.63 0.54 0.54 0.54 0.53 0.49 0.41 0.31 0.30 0.38 0.45 0.50 0.55 0.52 0.46 0.44 0.42", "LAK, whole hole": "0.00 0.00 0.00 0.00 0.00 0.03 0.11 0.30 0.47 0.53 0.62 0.79 0.79 0.75 0.82 0.84 0.78 0.75 0.78 0.82 0.79 0.74 0.69 0.56 0.44 0.38 0.37 0.40 0.42 0.39 0.34 0.29 0.26 0.29 0.37 0.42 0.45 0.46 0.41 0.37 0.37"}, "peaks_in_eV_(and_Mb)": {"r²SCAN, whole hole": "533.7 (0.81), 535.4 (0.91), 537.5 (0.87), 541.9 (0.43), 546.4 (0.47)", "r²SCAN, half a hole": "533.5 (0.76), 535.2 (1.01), 538.5 (1.02), 546.1 (0.55)", "LAK, whole hole": "533.7 (0.81), 535.3 (0.85), 537.5 (0.82), 541.9 (0.42), 546.3 (0.46)"}, "edge_eV": {"r²SCAN, whole hole": 531.5, "r²SCAN, half a hole": 531.29, "LAK, whole hole": 531.39}, "mean_energy_eV": {"r²SCAN, whole hole": 538.54, "r²SCAN, half a hole": 538.73, "LAK, whole hole": 538.52}}, "absorption_with_the_defect": {"cross-section_in_Mb_at_every_0.5_eV_from_528_eV": {"r²SCAN, whole hole": "0.00 0.00 0.00 0.00 0.00 0.01 0.06 0.17 0.45 0.73 0.79 0.80 0.75 0.72 0.77 0.86 0.90 0.85 0.86 0.83 0.71 0.65 0.63 0.60 0.52 0.45 0.40 0.38 0.39 0.39 0.35 0.30 0.25 0.24 0.29 0.37 0.42 0.47 0.49 0.44 0.41", "r²SCAN, half a hole": "0.00 0.00 0.00 0.00 0.02 0.06 0.13 0.30 0.56 0.72 0.79 0.79 0.75 0.77 0.87 0.98 0.99 0.99 1.03 0.96 0.86 0.86 0.86 0.78 0.68 0.57 0.50 0.50 0.50 0.47 0.40 0.32 0.28 0.31 0.38 0.43 0.50 0.55 0.52 0.48 0.45", "LAK, whole hole": "0.00 0.00 0.00 0.00 0.00 0.02 0.08 0.23 0.51 0.71 0.75 0.77 0.73 0.72 0.77 0.84 0.84 0.79 0.80 0.77 0.68 0.62 0.61 0.58 0.50 0.45 0.39 0.36 0.37 0.37 0.34 0.29 0.26 0.26 0.31 0.37 0.42 0.47 0.48 0.42 0.39"}, "peaks_in_eV_(and_Mb)": {"r²SCAN, whole hole": "533.4 (0.80), 535.9 (0.90), 546.9 (0.49)", "r²SCAN, half a hole": "533.2 (0.80), 537.0 (1.03), 546.5 (0.55)", "LAK, whole hole": "533.5 (0.77), 535.8 (0.85), 546.8 (0.49)"}, "edge_eV": {"r²SCAN, whole hole": 531.68, "r²SCAN, half a hole": 531.4, "LAK, whole hole": 531.55}, "mean_energy_eV": {"r²SCAN, whole hole": 538.49, "r²SCAN, half a hole": 538.57, "LAK, whole hole": 538.47}}, "change_from_the_perfect_film_eV": {"edge": {"r²SCAN, whole hole": 0.18, "r²SCAN, half a hole": 0.11, "LAK, whole hole": 0.16}, "mean energy": {"r²SCAN, whole hole": -0.05, "r²SCAN, half a hole": -0.16, "LAK, whole hole": -0.05}}, "run_times": ["r²SCAN ground state, with core levels and field gradients, in VASP, 2 runs (167 to 168 atoms): 657 to 877 s each on 16 vCPUs (AMD EPYC).", "r²SCAN single point with a core hole, and its absorption at that density, in VASP, 2 runs (167 to 168 atoms): 2,365 to 3,002 s each on 16 vCPUs (AMD EPYC).", "r²SCAN single point with half a core hole, and its absorption at that density, in VASP, 2 runs (167 to 168 atoms): 1,874 to 2,356 s each on 16 vCPUs (Intel Xeon).", "LAK single point with a core hole, and its absorption at that density, in VASP, 2 runs (167 to 168 atoms): 1,950 to 2,028 s each on 16 vCPUs (AMD EPYC, Intel Xeon).", "LAK ground state, with core levels and field gradients, in VASP, 2 runs (167 to 168 atoms): 897 to 1,224 s each on 16 vCPUs (AMD EPYC)."]}